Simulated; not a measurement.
{"formula": "FeHfTaO6", "space_group": "P4_2nm", "property": "Bader charges", "method": {"name": "r²SCAN+U (U = 2.5 eV on Fe), with Bader's analysis of the density", "program": "our DFT code", "known_error": "In our tests on over 100 crystals, our DFT code's and VASP's mean charges of an element differed by 0.01 e in the median, and by about 0.3 e at most, in perchlorates, where our DFT code's match a calculation with all the electrons."}, "notes": ["A Bader charge is not an oxidation state: in a salt it's usually smaller, and in an alloy it also counts how the atoms share the space.", "Our own script averages the atoms' charges, and gives any maximum of the density on a bond between two like atoms of a non-metal or metalloid to those atoms.", "The values leave out spin–orbit coupling.", "The remaining notes are on the crystal's structure and ground state.", "In our tests on oxides, the gap in r²SCAN with a U missed measured ones by 0.5 eV on average, and was about as often too wide as too narrow.", "r²SCAN+U can choose the wrong magnetic order, or give one to a crystal that really has none."], "values": {"mean_charges_e": {"Fe": 1.99, "Hf": 2.75, "Ta": 3.06, "O": -1.3}, "mean_basin_volumes_Å3": {"Fe": 7.7, "Hf": 9.9, "Ta": 9.0, "O": 13.0}}, "structure": {"cell": {"a": 4.739, "c": 9.316}, "sites": [["Fe", "2a", 0, 0, 0], ["Hf", "2a", 0, 0, 0.3317], ["Ta", "2a", 0, 0, 0.6661], ["O", "4c", 0.1908, 0.1908, 0.8303], ["O", "4c", 0.1962, 0.1962, 0.5076], ["O", "4c", 0.2021, 0.2021, 0.1643]], "relaxed_in": "r²SCAN+U (U = 2.5 eV on Fe)", "starting_structure": "a calculated one from the Alexandria database"}, "ground_state": {"method": "r²SCAN+U", "program": "our DFT code", "energy_above_hull_meV_per_atom": 32, "magnetic_order": "antiferromagnetic"}, "run_times": {"this_property": ["Our DFT code, r²SCAN+U single point with Bader charges (36 atoms, 96 k-points, spin-polarised): 83 s on 16 vCPUs (AMD EPYC)."]}}